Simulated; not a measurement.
{"formula": "Ti4CrGa3", "space_group": "I4/mmm", "property": "Bader charges", "method": {"name": "r²SCAN, with Bader's analysis of the density", "program": "our DFT code", "known_error": "In our tests on over 100 crystals, our DFT code's and VASP's mean charges of an element differed by 0.01 e in the median, and by about 0.3 e at most, in perchlorates, where our DFT code's match a calculation with all the electrons."}, "notes": ["Sites are numbered by element in the order of the structure's list, and are given only where an element's atoms differ by 0.05 e or more.", "A Bader charge is not an oxidation state: in a salt it's usually smaller, and in an alloy it also counts how the atoms share the space.", "Our own script averages the atoms' charges, and gives any maximum of the density on a bond between two like atoms of a non-metal or metalloid to those atoms.", "Electrons between the atoms, as in an electride, count as an atom's unless the density has a maximum there.", "The remaining notes are on the crystal's structure and ground state.", "r²SCAN puts the magnetic metals Cr, Fe and Co too low in energy beside many of their compounds, so one that has been made can seem unstable, most of all where that element is among its competing phases."], "values": {"mean_charges_e": {"Ti": 1.05, "Cr": -0.71, "Ga": -1.16}, "charges_of_unlike_sites_e": {"Ga1": -1.25, "Ga2": -1.11}, "mean_basin_volumes_Å3": {"Ti": 11.4, "Cr": 16.5, "Ga": 19.3}}, "structure": {"cell": {"a": 4.344, "c": 12.722}, "sites": [["Ti", "8g", 0, 0.5, 0.1204], ["Cr", "2a", 0, 0, 0], ["Ga", "2b", 0, 0, 0.5], ["Ga", "4e", 0, 0, 0.2428]], "relaxed_in": "r²SCAN", "starting_structure": "a calculated one from the Alexandria database"}, "ground_state": {"method": "r²SCAN", "program": "our DFT code", "energy_above_hull_meV_per_atom": 86, "magnetic_order": "none"}, "run_times": {"this_property": ["Our DFT code, r²SCAN single point with Bader charges (8 atoms, 800 k-points): 26 s on 4 vCPUs (AMD EPYC)."]}}